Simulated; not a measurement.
{"series": "Au on Sn's site in different crystals", "what_changes": "the host, in order of its band gap", "about": "These values are gathered from the members' own records, and the series may have further members that aren't given here. A pair of members is compared in the methods that have both. The methods disagree on it if two put it in opposite orders, each by more than any stated margin, and it's otherwise too close to tell if one is within that margin. Signs are counted likewise. A percentage is null where the mean size is within the margin. Agreement between methods doesn't show that they're right.", "quantities": [{"quantity": "the acceptor level, at which it turns negative, in eV above the valence-band top", "methods_and_checks": ["Each member is one guest atom in a supercell at one k-point, corrected for the cell's size, and usually by a larger cell in r²SCAN, which in narrow gaps has four. With VASP its structures were searched for in PBEsol and relaxed in r²SCAN, with rVV10 where that is named. The hybrids HSE06 and DD-RSH-CAM, in our DFT code, start mainly from those and from each other's, and r²SCAN's levels are set against HSE06's band edges, so the three aren't independent. Spin–orbit coupling is left out. Where an element has several sites, members may be on different ones. A value that isn't settled is left out, and the members' own records have further doubts. On 104 measured levels r²SCAN was 14% of the gap off on average, which passed our mark. It missed on 3d metals on a site and in Ge. On 105 measured levels HSE06 was 13% of the gap off on average, which passed our mark. It missed on 3d metals on a site, on interstitials and in Ge. On 98 measured levels DD-RSH-CAM was 16% of the gap off on average, which passed our mark. It missed on 3d metals on a site, on interstitials, in Ge, on single acceptors, on interstitial hydrogen and on 3d metals. The tests of the method as it's run here weren't blind: the calculation, and our rules for which values count, were refined after results on those cases had been seen, though nothing was fitted to them. In earlier blind tests against measurement, all three passed our mark on hydrogen and missed it on single donors, and r²SCAN passed it on 3d metals and missed it on single acceptors. A level in the gap is never negative, so the tally of signs says nothing here."], "members": [{"member": "SnO (P4/nmm)", "note": "A hydrogen-like model gives it in each method.", "r²SCAN+rVV10": 0.11, "HSE06": 0.11, "DD-RSH-CAM": 0.11}, {"member": "SnO2 (P4_2/mnm)", "note": "None is counted, though there may be one, in r²SCAN.", "HSE06": 2.57, "DD-RSH-CAM": 3.14}], "agreement": {"margin": 0.05, "all methods": {"on_each_member's_sign": {"agree": 2, "disagree": 0}, "on_each_pair's_order": {"agree": 1, "disagree": 0}}, "DD-RSH-CAM against HSE06": {"on_each_member's_sign": {"agree": 2, "disagree": 0}, "on_each_pair's_order": {"agree": 1, "disagree": 0}, "mean_difference": 0.285, "mean_absolute_difference_as_percent_of_the_mean_size": 21.3, "mean_absolute_difference_in_changes_between_members_as_percent_of_their_mean_size": 23.2}}}, {"quantity": "formation energy from the elements at 0 K, with the Fermi level in mid-gap, in eV", "methods_and_checks": ["The guest comes from its element at 0 K, and any atom that it replaces returns to its own, so no compound limits their chemical potentials. The Fermi level is in the middle of HSE06's gap, and each method has its own lowest charge there. The elements have r²SCAN's structures and magnetic orders in each method, but for weak moments and moves worth under 0.05 eV, and any change that r²SCAN found in a larger supercell is added in each. Unless it's noted otherwise, the r²SCAN and rev-vdW-DF2 values are VASP's, shifted by our DFT code's difference from it on single points in r²SCAN. The HSE06 value comes from the same code and supercells as its levels, with no dispersion forces. The rev-vdW-DF2 value comes from single points in VASP on r²SCAN's structures and spins, at each charge within 0.5 eV of the lowest in r²SCAN. HSE06's and rev-vdW-DF2's formation energies haven't been checked against measurements."], "members": [{"member": "SnO (P4/nmm)", "r²SCAN+rVV10": 2.61, "HSE06": 2.17, "rev-vdW-DF2": 2.57}, {"member": "SnO2 (P4_2/mnm)", "r²SCAN": 6.06, "HSE06": 6.53, "rev-vdW-DF2": 5.51}], "agreement": {"margin": 0.1, "all methods": {"on_each_member's_sign": {"agree": 2, "disagree": 0}, "on_each_pair's_order": {"agree": 1, "disagree": 0}}, "rev-vdW-DF2 against HSE06": {"on_each_member's_sign": {"agree": 2, "disagree": 0}, "on_each_pair's_order": {"agree": 1, "disagree": 0}, "mean_difference": -0.31, "mean_absolute_difference_as_percent_of_the_mean_size": 16.3, "mean_absolute_difference_in_changes_between_members_as_percent_of_their_mean_size": 32.6}}}]}